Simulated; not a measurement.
{"formula": "RbLuMgS3", "space_group": "Cmcm", "property": "orbital make-up of the electronic states", "method": {"name": "r²SCAN+rVV10, with Löwdin's projections of the states", "program": "our DFT code", "known_error": "In our tests on 61 crystals, our DFT code and VASP agreed within 0.05 eV on a centre and 1 point on a share nine times in ten, but another choice of orbitals often changes a share by 10 to 60% of itself, and typically moves a centre by 0.1 eV, or by 0.3 for an early metal's d and 0.7 for a metal's p."}, "notes": ["Our DFT code projects the states on free atoms' orbitals, made orthogonal by Löwdin's method, and our own script averages over energy, so counts and shares are approximate.", "A shell's centre is the mean energy of the middle 80% of its filled states, over all its element's atoms, and its marks are the means around their 10% and 90% points. Its count includes its share of the bonds, so a formally empty shell has one too.", "Energies are from the valence-band top, and states are counted down to −12 eV, or −17 for Rb 4p, Lu 5d and S 3p. A shell may have gaps between its marks, so its centre is a mean and needn't be a level. Weight in a distant band can pull a mark far out, and the centre too.", "The shares of the highest filled and the lowest empty state are means over any states that are degenerate with them. Those within 0.3 eV can differ, since a flatter band nearby can outweigh that state.", "The rest of the states lies in shells that aren't named, such as most elements' outer s, or in no orbital, as between the atoms. Most metals' empty p shells aren't projected on, so their neighbours' counts and shares take in part of that weight.", "The d shell of Lu is wide enough to take in part of the neighbours' states, so its weight in the filled states can be too high.", "r²SCAN puts Lu's filled 4f levels too high, so their centre is too shallow.", "These states are calculated without spin–orbit coupling, which would split Lu 4f and Rb 4p.", "The remaining notes are on the crystal's structure and ground state.", "The gap in r²SCAN+rVV10 is typically 20 to 30% too narrow, by our tests."], "structure": {"cell": {"a": 4.003, "b": 14.574, "c": 10.505}, "sites": [["Rb", "4c", 0, 0.2623, 0.25], ["Lu", "4a", 0, 0, 0], ["Mg", "4c", 0, 0.5412, 0.25], ["S", "4c", 0, 0.9461, 0.25], ["S", "8f", 0, 0.3806, 0.5514]], "relaxed_in": "r²SCAN+rVV10", "starting_structure": "a calculated one from the Open Quantum Materials Database"}, "values": {"filled_shells": {"Rb 4p": {"electrons_per_atom": 6.0, "centre_eV": -9.96, "lower_mark_eV": -10.2, "upper_mark_eV": -9.9}, "Lu 5d": {"electrons_per_atom": 1.9, "centre_eV": null, "lower_mark_eV": null, "upper_mark_eV": -1.1}, "Lu 4f": {"electrons_per_atom": 14.0, "centre_eV": -3.57, "lower_mark_eV": -3.6, "upper_mark_eV": -3.5}, "S 3p": {"electrons_per_atom": 5.1, "centre_eV": -1.59, "lower_mark_eV": -3.2, "upper_mark_eV": -0.4}}, "shares_within_0.3_eV_of_the_valence_band_top_percent": {"S 3p": 95, "Lu 4f": 1, "Lu 5d": 1, "the rest": 3}, "shares_within_0.3_eV_of_the_conduction_band_bottom_percent": {"Lu 5d": 77, "S 3p": 5, "the rest": 18}, "shares_of_the_highest_filled_state_percent": {"S 3p": 96, "Lu 4f": 2, "the rest": 2}, "shares_of_the_lowest_empty_state_percent": {"Lu 5d": 63, "S 3p": 5, "the rest": 32}}, "ground_state": {"method": "r²SCAN+rVV10", "program": "our DFT code", "energy_above_hull_meV_per_atom": 69, "magnetic_order": "none"}, "notes_on_the_results": {"notes": ["Part of Lu 5d lies far down, among the s bands, which pull its lower mark down to −11.3 eV, and can pull its centre too, which comes out at −3.43 eV, so neither is given as a value.", "The highest energy at which Rb 4p holds most of the states is −9.77 eV, and the next band begins 5.70 eV above that."]}, "run_times": {"this_property": ["Our DFT code, r²SCAN+rVV10 single point with density of states (12 atoms, 147 k-points, 1,176-point k-mesh for the density of states): 63 s on 16 vCPUs (Intel Xeon)."]}}